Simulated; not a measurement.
{"material": "amorphous SiO₂/largely crystalline HfO₂ with an oxide layer of 50% In and 50% Li, at 3.6×10¹⁴ cations/cm²", "family": "thinner and thicker dipole layers between amorphous silica and largely crystalline hafnia", "design": {"dopant": "Li", "codopant": "In", "share": 50, "cations": 4}, "added_cations_1e14_per_cm2": {"In": 1.81, "Li": 1.81}, "method": "Learned potentials made this structure. NEP89 quenched the two films, and PET-MAD relaxed them, and then, with every mass set to 25 u, melted the middle of the stack at 5000 K, held it at 3200 K for 4.5 ps, cooled it to 1400 K in 9 ps and then to 100 K, and relaxed it. r²SCAN at 500 eV (PAW, Γ point, dipole correction) then relaxed it for up to 12 steps, towards 0.12 eV/Å. Atoms tagged 0 stayed where the potentials put them, and those tagged 2 moved as one body. The undoped stacks' and crystalline oxides' values were calculated beforehand in the DFT code, with the same PAW files. A threshold shift is the vacuum step of a blank, which is the same stack with a layer of HfO₂, less this stack's. The blank's layer has as many cations as this one. What HSE06 adds to the blank is taken from a blank with eight. No cell was tested for whether bonds still join the silica to the hafnia.", "check_against_measurements": "At this dose the method failed its check. With La, Al and Y, mean shifts from the blank were 0.165 V off, where predicting no shift gives 0.166, though the three came out in the measured order. From the stack with no layer, which wasn't the check's zero, they were 0.05 V off. The measured values were interpolated or scaled from other doses, and the other elements and quantities are unchecked at this one. No measured shift was compared for In. No measured shift was compared for Li.", "limits": "There is no silicon channel, gate metal or fixed charge, and the layer was put at the interface by hand. The potentials have no explicit long-range electrostatics. PET-MAD's energies favour large dipoles more than r²SCAN's do, so it probably exaggerates differences between layers. The slab's free faces can set its gap. The melt's height is fixed by an assumed volume for each oxide, which the added thickness mostly repeats.", "note": "This is one small glass. Its step scatters from glass to glass by 0.6 to 1.2 V, depending on the layer, so only the mean of many is a prediction. A state's shares are as the DFT code divides it among the atoms, and another division would give other shares.", "zero_of_the_shifts": "The blank only adds HfO₂ to HfO₂, which should shift nothing, yet its vacuum step lies 0.21 ± 0.05 V from that of the stack with no layer, for an unknown cause. So the zero of these shifts is unsure by about that much, and those from the blank were mostly more negative than the measured ones.", "threshold_shift_of_all_cells_V": {"mean": -0.477, "standard_error": 0.083, "cells": 128, "mean_from_the_stack_with_no_layer": -0.264}, "r2SCAN": {"vacuum_step_hafnia_less_silica_eV": -0.6, "slab_gap_eV": 4.043, "highest_filled_state_shares": {"O": 0.95, "Si": 0.0, "Hf": 0.05, "Li": 0.0, "In": 0.0}, "lowest_empty_state_shares": {"O": 0.56, "Si": 0.06, "Hf": 0.07, "Li": 0.02, "In": 0.3}, "threshold_shift_V": -1.187, "largest_force_left_eV_per_angstrom": 0.452, "dopants": {"In": {"effective_coordination_number": 4.29, "oxygen_bond_angstrom": 2.089, "share_of_its_oxygens_on_Si": 0.5, "share_of_its_oxygens_on_Hf": 0.62}, "Li": {"effective_coordination_number": 3.7, "oxygen_bond_angstrom": 1.936, "share_of_its_oxygens_on_Si": 0.38, "share_of_its_oxygens_on_Hf": 0.5}}, "Si_O_Si_bridges": 45, "oxygens_on_one_Si": 6, "O_O_bonds": 0}, "structure_from_the_learned_potentials": {"cell_angstrom": [10.5, 10.5, 27.0], "elements": "O O O O O Si Si O Si Si Si Si O O O O O O Si O O O Si O Si Si O Si Si O O O O O O Si O O O O Si O O O O Si Si Si O O O Si Si Si O O O O O O O Si O O O Si O O Si Si O O Hf O O O Hf Hf O O O O Hf O O Hf O O Hf O Hf O O O Hf O O O O O Hf Hf O O O O O O O Hf O O O O O O O Hf Hf Hf Hf O O O O O Hf O O Hf Hf O O Hf Hf O O Hf Hf O Hf Hf O O O O O Li O In In Li", "tags": "00011101110100101100001110110011101000110001010010101100001001111000111112211211212111211122221112222112222221121112112221112222221211211211122111111111", "positions_angstrom": [[0.65, 7.372, 8.516], [7.923, 1.244, 8.745], [8.606, 9.774, 5.732], [1.722, 2.898, 13.014], [2.646, 9.751, 10.917], [7.731, 6.851, 9.921], [7.054, 9.508, 6.175], [6.559, 7.269, 10.916], [7.962, 2.862, 9.137], [6.397, 5.413, 13.446], [3.577, 5.791, 7.107], [2.206, 9.164, 12.423], [9.646, 9.429, 8.04], [1.666, 3.479, 5.18], [8.871, 8.004, 10.028], [0.365, 2.667, 7.278], [10.189, 4.51, 12.312], [1.68, 4.259, 10.649], [6.63, 6.561, 6.91], [2.725, 1.775, 6.802], [2.504, 6.864, 6.508], [7.392, 6.573, 8.355], [1.221, 1.345, 12.957], [0.922, 1.158, 11.35], [5.327, 2.496, 10.443], [6.426, 0.661, 8.482], [5.517, 0.951, 9.844], [8.809, 4.459, 11.445], [10.016, 9.482, 6.472], [9.395, 3.806, 5.407], [8.888, 3.116, 10.471], [8.651, 5.59, 10.329], [3.252, 7.923, 12.716], [0.58, 0.2, 6.288], [6.957, 6.788, 14.164], [1.262, 1.297, 7.291], [8.175, 3.65, 7.72], [7.003, 2.709, 5.481], [6.51, 3.336, 9.721], [3.642, 5.981, 10.82], [0.353, 3.848, 6.131], [1.536, 0.612, 8.72], [5.041, 6.431, 7.199], [5.466, 2.448, 12.074], [3.737, 4.37, 6.361], [3.479, 6.342, 12.385], [5.783, 1.675, 5.79], [3.136, 2.977, 5.796], [10.462, 1.246, 13.959], [4.432, 2.27, 5.063], [5.221, 9.708, 13.402], [7.929, 3.869, 6.134], [3.084, 4.723, 9.972], [1.413, 0.079, 10.248], [6.676, 9.743, 7.747], [6.801, 7.912, 6.005], [5.627, 1.62, 7.425], [6.175, 0.134, 5.348], [4.953, 5.981, 12.937], [0.434, 5.36, 6.748], [0.163, 8.031, 6.055], [10.144, 8.458, 9.178], [0.274, 9.44, 10.252], [5.499, 3.443, 16.876], [0.74, 8.788, 12.771], [0.928, 6.899, 6.961], [2.892, 5.455, 8.538], [7.207, 5.324, 6.023], [5.583, 2.553, 13.698], [1.307, 4.271, 12.243], [3.999, 3.353, 10.024], [2.223, 5.447, 12.932], [0.063, 2.45, 16.634], [1.718, 0.018, 19.924], [10.462, 8.123, 21.934], [8.898, 1.126, 16.185], [7.013, 7.588, 16.269], [3.466, 1.434, 20.408], [8.231, 9.532, 12.64], [8.145, 9.249, 15.795], [6.967, 0.064, 21.879], [3.491, 9.09, 18.143], [10.464, 6.683, 20.411], [5.915, 4.071, 14.239], [5.126, 6.418, 16.294], [8.881, 5.269, 17.796], [5.214, 7.797, 20.12], [0.051, 9.233, 17.52], [1.785, 10.279, 17.721], [5.057, 0.919, 16.359], [5.215, 9.27, 21.509], [8.726, 5.269, 19.925], [3.465, 0.065, 21.88], [8.712, 7.795, 20.123], [3.457, 2.517, 16.669], [3.482, 6.45, 18.312], [6.857, 1.714, 14.375], [6.961, 8.123, 21.937], [5.214, 2.548, 20.117], [6.966, 5.313, 21.88], [5.215, 4.02, 21.508], [1.683, 5.165, 17.725], [7.018, 8.93, 17.989], [10.468, 5.314, 21.884], [3.465, 5.315, 21.882], [3.466, 8.125, 21.935], [8.726, 0.017, 19.925], [1.717, 5.267, 19.925], [10.467, 0.063, 21.882], [4.107, 10.405, 14.764], [0.011, 6.413, 18.323], [8.715, 2.546, 20.122], [2.634, 9.366, 15.783], [10.49, 1.202, 18.237], [3.384, 3.978, 18.045], [1.714, 7.796, 20.124], [6.951, 6.108, 18.184], [3.485, 7.692, 16.614], [3.463, 6.685, 20.409], [6.962, 6.684, 20.411], [1.715, 9.27, 21.51], [4.196, 2.072, 14.433], [8.419, 3.624, 16.611], [1.735, 3.68, 16.193], [5.22, 0.021, 19.924], [10.467, 2.873, 21.932], [8.715, 9.269, 21.51], [6.963, 2.874, 21.933], [1.718, 2.546, 20.12], [1.717, 4.019, 21.509], [8.767, 10.135, 17.662], [3.467, 2.874, 21.934], [5.192, 8.922, 16.068], [5.094, 5.159, 17.852], [6.964, 1.436, 20.409], [1.836, 6.604, 16.325], [0.003, 3.933, 17.971], [8.718, 4.019, 21.509], [5.303, 10.096, 17.87], [7.012, 1.1, 18.134], [7.02, 2.222, 16.394], [10.466, 1.432, 20.408], [5.216, 5.27, 19.923], [3.437, 1.221, 18.279], [1.777, 1.245, 16.329], [2.454, 0.188, 13.295], [7.542, 4.75, 12.455], [9.73, 8.855, 11.83], [8.746, 6.608, 16.358], [8.721, 0.116, 14.236], [6.552, 8.407, 12.625], [0.043, 7.508, 16.664]]}, "structure_after_r2SCAN": {"cell_angstrom": [10.5, 10.5, 27.0], "elements": "O O O O O Si Si O Si Si Si Si O O O O O O Si O O O Si O Si Si O Si Si O O O O O O Si O O O O Si O O O O Si Si Si O O O Si Si Si O O O O O O O Si O O O Si O O Si Si O O Hf O O O Hf Hf O O O O Hf O O Hf O O Hf O Hf O O O Hf O O O O O Hf Hf O O O O O O O Hf O O O O O O O Hf Hf Hf Hf O O O O O Hf O O Hf Hf O O Hf Hf O O Hf Hf O Hf Hf O O O O O Li O In In Li", "tags": "00011101110100101100001110110011101000110001010010101100001001111000111112211211212111211122221112222112222221121112112221112222221211211211122111111111", "positions_angstrom": [[0.65, 7.372, 8.516], [7.923, 1.244, 8.745], [8.606, 9.774, 5.732], [2.097, 2.89, 12.885], [2.706, 9.613, 10.778], [7.84, 6.719, 9.907], [7.054, 9.508, 6.175], [6.722, 7.045, 10.981], [8.011, 2.838, 9.119], [6.572, 5.227, 13.344], [3.577, 5.791, 7.107], [2.464, 9.13, 12.343], [9.646, 9.429, 8.04], [1.666, 3.479, 5.18], [8.932, 7.925, 10.026], [0.365, 2.667, 7.278], [10.35, 4.364, 12.276], [1.778, 4.252, 10.582], [6.63, 6.561, 6.91], [2.725, 1.775, 6.802], [2.504, 6.864, 6.508], [7.392, 6.573, 8.355], [1.721, 1.316, 12.928], [1.16, 1.085, 11.398], [5.385, 2.447, 10.413], [6.426, 0.661, 8.482], [5.527, 0.904, 9.826], [8.976, 4.331, 11.375], [10.016, 9.482, 6.472], [9.395, 3.806, 5.407], [9.035, 3.024, 10.376], [8.843, 5.499, 10.271], [3.405, 7.836, 12.547], [0.58, 0.2, 6.288], [7.386, 6.497, 13.992], [1.262, 1.297, 7.291], [8.175, 3.65, 7.72], [7.003, 2.709, 5.481], [6.58, 3.309, 9.734], [3.92, 5.793, 10.805], [0.353, 3.848, 6.131], [1.536, 0.612, 8.72], [5.041, 6.431, 7.199], [5.53, 2.363, 12.014], [3.737, 4.37, 6.361], [3.691, 6.251, 12.334], [5.783, 1.675, 5.79], [3.136, 2.977, 5.796], [11.138, 1.116, 14.108], [4.432, 2.27, 5.063], [5.542, 9.472, 13.11], [7.929, 3.869, 6.134], [3.197, 4.653, 9.917], [1.479, 0.024, 10.224], [6.676, 9.743, 7.747], [6.801, 7.912, 6.005], [5.627, 1.62, 7.425], [6.175, 0.134, 5.348], [5.122, 5.972, 13.034], [0.434, 5.36, 6.748], [0.163, 8.031, 6.055], [10.152, 8.461, 9.167], [0.308, 9.412, 10.267], [6.232, 2.854, 16.677], [0.98, 8.841, 12.871], [0.928, 6.899, 6.961], [2.892, 5.455, 8.538], [7.207, 5.324, 6.023], [5.885, 2.368, 13.61], [1.48, 4.227, 12.182], [4.053, 3.256, 9.916], [2.351, 5.449, 12.836], [0.788, 1.821, 16.351], [2.457, -0.647, 19.681], [11.201, 7.458, 21.691], [9.561, 0.47, 15.956], [7.748, 6.989, 16.096], [4.204, 0.77, 20.164], [8.705, 9.266, 12.618], [9.02, 8.546, 15.619], [7.706, -0.6, 21.636], [4.202, 8.472, 17.893], [11.202, 6.018, 20.167], [6.013, 3.919, 14.113], [5.878, 5.868, 16.112], [9.596, 4.617, 17.544], [5.953, 7.133, 19.877], [0.77, 8.598, 17.291], [2.482, 9.636, 17.506], [5.777, 0.374, 16.09], [5.954, 8.606, 21.266], [9.465, 4.605, 19.682], [4.204, -0.599, 21.637], [9.45, 7.131, 19.88], [4.182, 1.958, 16.535], [4.207, 5.85, 18.062], [7.245, 1.64, 14.114], [7.7, 7.459, 21.694], [5.953, 1.884, 19.874], [7.705, 4.649, 21.636], [5.954, 3.356, 21.264], [2.398, 4.56, 17.479], [7.709, 8.327, 17.742], [11.206, 4.65, 21.641], [4.204, 4.651, 21.639], [4.204, 7.461, 21.692], [9.465, -0.647, 19.682], [2.456, 4.603, 19.682], [11.206, -0.601, 21.639], [4.597, 9.985, 14.637], [0.726, 5.782, 18.063], [9.454, 1.882, 19.879], [3.24, 8.753, 15.546], [11.204, 0.56, 17.979], [4.112, 3.407, 17.875], [2.453, 7.131, 19.88], [7.692, 5.502, 17.972], [4.212, 7.098, 16.369], [4.202, 6.021, 20.166], [7.701, 6.02, 20.167], [2.454, 8.606, 21.266], [4.609, 1.689, 14.382], [9.103, 2.991, 16.385], [2.472, 3.07, 15.995], [5.958, -0.643, 19.681], [11.206, 2.209, 21.688], [9.454, 8.605, 21.266], [7.702, 2.21, 21.69], [2.457, 1.882, 19.877], [2.456, 3.355, 21.266], [9.478, 9.523, 17.469], [4.206, 2.209, 21.691], [5.85, 8.403, 15.784], [5.83, 4.565, 17.628], [7.703, 0.772, 20.166], [2.573, 5.997, 16.072], [0.718, 3.311, 17.692], [9.457, 3.355, 21.266], [6.008, 9.531, 17.611], [7.713, 0.466, 17.894], [7.717, 1.614, 16.084], [11.205, 0.768, 20.164], [5.955, 4.606, 19.68], [4.219, 0.562, 18.061], [2.541, 0.625, 16.132], [2.882, 0.075, 13.142], [7.656, 4.512, 12.313], [10.045, 8.476, 11.743], [9.421, 5.915, 16.065], [9.924, -0.72, 14.157], [7.007, 8.212, 12.654], [0.748, 6.864, 16.414]]}, "run_times": ["melt and quench of 2 cells with the learned potential PET-MAD, 64 runs (152 atoms): 3,425 to 6,943 s each on 4 vCPUs (AMD EPYC, Intel Xeon).", "r²SCAN relaxation, 128 runs (152 atoms): 103 to 882 s each on 16 vCPUs (AMD EPYC, Intel Xeon).", "HSE06 single point, 4 runs (152 atoms): 341 to 690 s each on 16 vCPUs (AMD EPYC, Intel Xeon)."]}